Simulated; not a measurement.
{"formula": "Zr3CoAu", "space_group": "C2/m", "property": "plasma frequency and Fermi velocity", "method": {"name": "r²SCAN", "program": "The DFT code and BoltzTraP2 26.3.1", "known_error": "In our tests on 28 metals, its plasma frequencies missed the measured ones by 13% in the median and were mostly too high, most of all in the magnets Fe and FeSn, at 1.7 and 2.6 times the measured."}, "notes": ["BoltzTraP2 interpolated the bands from 2257 irreducible k-points. The sums over the Fermi surface are at 300 K, without spin–orbit coupling. The plasma frequency is Drude's, unscreened. All electrons are taken to have one mean free path λ, which isn't calculated. Correlations that make electrons heavier are left out.", "The remaining notes are on the crystal's structure and ground state.", "r²SCAN puts the magnetic metals Cr, Fe and Co too low in energy beside many of their compounds, so one that has been made can seem unstable, most of all where that element is among its competing phases."], "values": {"plasma_frequency_eV": 2.34, "rms_fermi_velocity_1e5_m_per_s": 2.04, "resistivity_times_mean_free_path_1e-16_ohm_m2": 19.6, "lowest_plasma_frequency_eV": 2.01, "highest_plasma_frequency_eV": 2.78, "resistivity_times_mean_free_path_along_best_axis_1e-16_ohm_m2": 14.6, "resistivity_times_mean_free_path_along_worst_axis_1e-16_ohm_m2": 26.2}, "structure": {"cell": {"a": 9.205, "b": 6.16, "c": 7.801, "beta": 116.38}, "sites": [["Zr", "4i", 0.0259, 0, 0.224], ["Zr", "4i", 0.2928, 0, 0.6993], ["Zr", "4i", 0.3094, 0, 0.1159], ["Co", "4g", 0, 0.2983, 0], ["Au", "4h", 0, 0.2807, 0.5]], "relaxed_in": "r²SCAN", "starting_structure": "a calculated one from the Alexandria database"}, "ground_state": {"method": "r²SCAN", "program": "dft", "energy_above_hull_meV_per_atom": 132, "magnetic_order": "none"}, "notes_on_the_results": {"notes": ["The plasma frequency is 2.78 eV along b, 2.18 at 11° from the normal to the bc plane and 2.01 at 11° from c, with a root mean square of 2.34. On their own k-mesh, these sums have 1.00 states per eV and atom at the Fermi level.", "The resistivity times λ is 14.6 × 10⁻¹⁶ Ω m² along b, 21.5 at 12° from the normal to the bc plane and 26.2 at 12° from c, with a harmonic mean of 19.6."]}, "run_times": {"this_property": ["r²SCAN single point with band energies, 8 runs (10 atoms, 245 k-points): from 17 s (bands at 115 k-points) to 58 s (bands at 1,129 k-points) on 16 vCPUs, summing to 3.6 min.", "BoltzTraP2, band interpolation and Boltzmann transport, 4 runs (10 atoms, 8 bands): from 3 s (115 irreducible k-points) to 24 s (2,257 irreducible k-points) on 4 vCPUs (AMD EPYC), summing to 37 s.", "Together these used 60 vCPU-minutes."]}}